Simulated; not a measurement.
{"guest": "S", "face": "CoSi₂(111)", "about": "S on the face and between the atoms under it. That bears on whether it gathers at the face of a growing film of CoSi2, or is buried in it. The face was cut from the crystal with a = 5.35 Å, with Si outermost. ", "coverage": "1 S atom in the cell, or 2.0 on each nm²", "method": "Plane-wave PAW DFT in VASP 6.6.1, with its usual datasets at 450 eV. rev-vdW-DF2 made the structures, from the proposals of the learned potential PET-MAD. RPBE, BEEF-vdW and r²SCAN+rVV10 are single points on those, with all lengths scaled to each one's own lattice. The face is an ideal one, in a small cell with no other defect, and energies are electronic unless they say otherwise. The slab is Co16Si32, 10.7 Å thick with its lowest 12 atoms held, in a cell of 0.50 nm² by 24.3 Å. Its k-mesh is 3×3 for structures and 5×5 for energies, which are extrapolated from a Gaussian smearing of 0.2 eV, and have a dipole correction. The slab's runs have no spin, and each state was tested for a magnet from one start in rev-vdW-DF2. Against rev-vdW-DF2's, lengths are +0.7% in RPBE, +0.2% in BEEF-vdW, -0.7% in r²SCAN+rVV10. A depth is measured from the surface that a ball of radius 4 Å traces as it rolls over the film's nuclei. An atom is on the face where that is negative, shallow down to 2.58 Å, and deep from there to 5.16 Å.", "search": "PET-MAD relaxed 64 starts of the atom, on the face and under it, and found 11 minima that leave the other atoms on their sites. DFT relaxed the lowest few of each zone. A zone's state is the lowest that ended there. Any structure in which whole planes of the film had slid was set aside, even if lower, since these values are for the unfaulted film. PET-MAD then tried 96 bands between near minima, and 48 pushes of the atom. A top is the highest saddle that DFT converged on the lowest route that was found between two states, and was followed down on both sides. A route may begin at any site on the face whose depth is less than −0.8 Å, since moves along the face are taken to be easier. A lower state or route may exist, and a hop this near the face needn't have the bulk's barrier. Last, as a test, each buried state with a film atom over 0.6 Å off its clean site was shaken at random, by about 0.08 Å an atom, and relaxed again. One such shake can miss an unstable state.", "known_errors": ["Our check against measurements, mostly quoted ones, had only lone atoms in pure metals, with no halogen and only two on a lattice site. It added the interstitials' zero-point energies. For the deepest H's energy against the enthalpy of solution in the bulk, in 14 cases (H), rev-vdW-DF2 was off by a mean 0.11 eV (24% of their mean size), and by 21% in the changes between them, which met our mark. The first figure is 42% in RPBE, 52% in BEEF-vdW and 23% in r²SCAN+rVV10. For the face's state against the deepest, beside the enthalpy of segregation, in 15 cases (C, S, Si and H), rev-vdW-DF2 was off by a mean 0.29 eV (23% of their mean size), and by 56% in the changes between them, which missed our mark. The first figure is 25% in RPBE, 25% in BEEF-vdW and 30% in r²SCAN+rVV10. Those on a lattice site were off by 0.70 eV (50%) and 0.75 eV (79%), against measurements that we had marked beforehand as weak.", "For the barriers against measured ones, most of which are of diffusion in the bulk and were set beside the inner hop's, in 15 cases (C, H, N and O), rev-vdW-DF2 was off by a mean 0.24 eV (18% of their mean size), and by 34% in the changes between them, which missed our mark. The first figure is 17% in RPBE, 19% in BEEF-vdW and 19% in r²SCAN+rVV10.", "In random samples, the differences between a case's states and tops moved by a mean 0.01 eV (1% of their mean size) and at most 0.10 eV, in 174 cases, with two more k-points each way in rev-vdW-DF2. Lone atoms' formation energies then moved by a mean 0.01 eV (1% of their mean size) and at most 0.14 eV, in 171 cases. The Bader charges' grid wasn't tested.", "Our DFT code, a second code with its own datasets, differed on the energies between states and tops by a mean 0.02 eV (1% of their mean size) and at most 0.14 eV, in 122 cases, and in r²SCAN+rVV10 by a mean 0.02 eV (1% of their mean size) and at most 0.15 eV, in 122 cases. It didn't repeat the formation energies.", "On lattice sites, a larger slab moved those differences in rev-vdW-DF2 by a mean 0.11 eV (13% of their mean size) and at most 0.53 eV, in 18 cases, and the formation energies by a mean 0.09 eV (5% of their mean size) and at most 0.59 eV, in 20 cases.", "Between the atoms, a larger slab moved those differences in rev-vdW-DF2 by a mean 0.08 eV (4% of their mean size) and at most 0.37 eV, in 9 cases, and the formation energies by a mean 0.05 eV (4% of their mean size) and at most 0.20 eV, in 9 cases.", "With three times the starts, on the same potential, 1 of 119 states and 1 of 15 tops were new or over 0.05 eV lower."], "states": {"on the face": {"formation_energy_eV": {"from": "H2S less H2, in the gas", "rev-vdW-DF2": -1.14, "RPBE": -0.69, "BEEF-vdW": -1.0, "r²SCAN+rVV10": -1.13, "range": "0.45 eV, 45% of their mean size", "signs": "agree"}, "in_rev-vdW-DF2": {"depth_Å": -1.88, "height_over_the_clean_face's_outermost_atoms_Å": 1.47, "nearest_neighbours_Å": {"Co": [2.29], "Si": [2.32, 2.32]}, "bader_charge_e": -0.89, "largest_move_of_a_film_atom_Å": 0.18, "strain_energy_of_the_film_without_its_guests_on_the_structures_mesh_eV": 0.21, "wavenumbers_cm-1": "138 158 307", "it_and_its_neighbours_Å": "S 0.00 0.00 1.47; Co 0.00 0.63 -0.73; Si 1.81 -0.59 0.15; Si -1.82 -0.59 0.15"}}, "shallow": {"formation_energy_eV": {"from": "H2S less H2, in the gas", "rev-vdW-DF2": 3.15, "RPBE": 3.72, "BEEF-vdW": 3.37, "r²SCAN+rVV10": 3.73, "range": "0.58 eV, 17% of their mean size", "signs": "agree"}, "energy_over_that_on_the_face_eV": {"rev-vdW-DF2": 4.29, "RPBE": 4.4, "BEEF-vdW": 4.37, "r²SCAN+rVV10": 4.86, "range": "0.57 eV, 13% of their mean size", "signs": "agree"}, "in_rev-vdW-DF2": {"depth_Å": 1.7, "height_over_the_clean_face's_outermost_atoms_Å": -1.87, "nearest_neighbours_Å": {"Si": [2.12, 2.44, 2.46, 2.46], "Co": [2.21, 2.21, 2.23]}, "bader_charge_e": -1.09, "largest_move_of_a_film_atom_Å": 0.57, "strain_energy_of_the_film_without_its_guests_on_the_structures_mesh_eV": 1.86, "wavenumbers_cm-1": "310 320 357", "it_and_its_neighbours_Å": "S 0.00 0.00 -1.87; Si -1.73 -1.00 -1.14; Co -1.32 1.33 -0.69; Co 0.49 -1.81 -0.69; Co -1.25 -0.72 -3.57; Si 0.69 0.40 0.44; Si 0.67 -2.03 -3.07; Si -1.43 1.59 -3.07"}}, "deep": {"formation_energy_eV": {"from": "H2S less H2, in the gas", "rev-vdW-DF2": 3.02, "RPBE": 3.55, "BEEF-vdW": 3.26, "r²SCAN+rVV10": 3.66, "range": "0.64 eV, 19% of their mean size", "signs": "agree"}, "energy_over_that_on_the_face_eV": {"rev-vdW-DF2": 4.16, "RPBE": 4.24, "BEEF-vdW": 4.25, "r²SCAN+rVV10": 4.79, "range": "0.63 eV, 14% of their mean size", "signs": "agree"}, "in_rev-vdW-DF2": {"depth_Å": 4.99, "height_over_the_clean_face's_outermost_atoms_Å": -5.19, "nearest_neighbours_Å": {"Si": [2.08, 2.31, 2.31], "Co": [2.1, 2.51, 2.51]}, "bader_charge_e": -1.23, "largest_move_of_a_film_atom_Å": 0.78, "strain_energy_of_the_film_without_its_guests_on_the_structures_mesh_eV": 3.06, "wavenumbers_cm-1": "213 289 443", "it_and_its_neighbours_Å": "S 0.00 0.00 -5.19; Si -1.06 0.61 -6.87; Co -0.88 0.51 -3.35; Si 1.13 1.76 -4.21; Si -0.96 -1.86 -4.21; Co -0.95 -1.67 -6.80; Co 0.97 1.66 -6.80"}}}, "barriers": {"rates": "By transition-state theory for one atom, at kT/h over the highest in free energy of the top and the two states, with no tunnelling or count of equivalent paths. Only that atom vibrates, harmonically and as in rev-vdW-DF2, with modes under 50 cm⁻¹ raised to that. At a top it has the two modes across its own motion.", "°C": [200, 300, 400], "from the face to the shallow state": {"route": "PET-MAD's route has 3 saddles, of which DFT tried the highest 1. DFT tried the tops of 2 routes.", "inward": {"barrier_eV": {"rev-vdW-DF2": 4.37, "RPBE": 4.5, "BEEF-vdW": 4.46, "r²SCAN+rVV10": 5.02, "range": "0.65 eV, 14% of their mean size"}, "rev-vdW-DF2_zero_point_change_to_the_top_eV": 0.01, "rev-vdW-DF2_prefactor_at_300_°C_per_s": "1.8e+12", "log10_rate_constant_per_s": {"rev-vdW-DF2": [-34.3, -26.2, -20.5], "RPBE": [-35.7, -27.3, -21.5], "BEEF-vdW": [-35.3, -27.0, -21.2], "r²SCAN+rVV10": [-41.3, -31.9, -25.4], "range": [7.0, 5.7, 4.9]}}, "outward": {"no_single_barrier_or_rate": "On PET-MAD the route passes a minimum 3.6 eV under this state, at a depth of -0.8 Å, from which it has to climb 0.5 eV. If it is that deep, it would hold the atom, and the top's height wouldn't give the time that this way takes.", "top_over_this_state_eV": {"rev-vdW-DF2": 0.08, "RPBE": 0.09, "BEEF-vdW": 0.09, "r²SCAN+rVV10": 0.16, "range": "0.08 eV, 76% of their mean size"}}, "top_in_rev-vdW-DF2": {"depth_Å": 1.57, "height_over_the_clean_face's_outermost_atoms_Å": -1.66, "nearest_neighbours_Å": {"Si": [2.14, 2.33, 2.56, 2.56, 2.6, 2.6], "Co": [2.16, 2.16, 2.58]}, "bader_charge_e": -1.12, "largest_move_of_a_film_atom_Å": 0.61, "strain_energy_of_the_film_without_its_guests_on_the_structures_mesh_eV": 1.92, "wavenumbers_cm-1": "342 358", "it_and_its_neighbours_Å": "S 0.00 0.00 -1.66; Si -1.83 -1.05 -1.32; Co 0.41 -1.89 -0.69; Co -1.43 1.30 -0.69; Si 0.63 0.37 0.56; Si 0.50 -2.07 -3.07; Si -1.54 1.46 -3.07; Co -1.43 -0.82 -3.64; Si 2.44 -0.84 -1.36; Si 0.49 2.53 -1.35"}, "minima_on_its_two_sides_in_rev-vdW-DF2": {"outer": {"is": "with one of the film's atoms moved by over 1.5 Å", "depth_Å": -0.81, "eV_against_the_top_on_the_structures_mesh": -3.25}, "inner": {"is": "shallow", "depth_Å": 1.7, "eV_against_the_top_on_the_structures_mesh": -0.09}}}, "from the shallow state to the deep state": {"route": "PET-MAD's route has 4 saddles, of which DFT tried the highest 4. DFT tried the tops of 2 routes.", "inward": {"no_single_barrier_or_rate": "In rev-vdW-DF2 on the structures' mesh, the route passes a minimum 1.86 eV under this state, at a depth of 3.3 Å, from which it has to climb 1.96 eV. That minimum would hold the atom, and the top's height wouldn't give the time that this way takes.", "top_over_this_state_eV": {"rev-vdW-DF2": 0.1, "RPBE": 0.01, "BEEF-vdW": 0.11, "r²SCAN+rVV10": 0.12, "range": "0.11 eV, of values near zero"}}, "outward": {"no_single_barrier_or_rate": "In rev-vdW-DF2 on the structures' mesh, the route passes a minimum 1.70 eV under this state, at a depth of 3.3 Å, from which it has to climb 1.91 eV. That minimum would hold the atom, and the top's height wouldn't give the time that this way takes.", "top_over_this_state_eV": {"rev-vdW-DF2": 0.24, "RPBE": 0.18, "BEEF-vdW": 0.23, "r²SCAN+rVV10": 0.19, "range": "0.06 eV, 29% of their mean size"}}, "top_in_rev-vdW-DF2": {"depth_Å": 4.4, "height_over_the_clean_face's_outermost_atoms_Å": -4.66, "nearest_neighbours_Å": {"Co": [2.03], "Si": [2.12, 2.21, 2.3]}, "bader_charge_e": -1.29, "largest_move_of_a_film_atom_Å": 0.98, "strain_energy_of_the_film_without_its_guests_on_the_structures_mesh_eV": 3.72, "wavenumbers_cm-1": "227 356", "it_and_its_neighbours_Å": "S 0.00 0.00 -4.66; Co -0.64 0.75 -2.88; Si -0.63 0.37 -6.65; Si -0.48 -2.16 -4.57; Si 1.64 1.59 -4.35"}, "minima_on_its_two_sides_in_rev-vdW-DF2": {"outer": {"is": "with one of the film's atoms moved by over 1.5 Å", "depth_Å": 3.3, "eV_against_the_top_on_the_structures_mesh": -1.96}, "inner": {"is": "deep", "depth_Å": 4.62, "eV_against_the_top_on_the_structures_mesh": -0.04}}}}, "doubts": ["Some of these results are doubtful; see the notes after them."], "notes_on_the_results": {"doubts": ["The shallow state isn't the lowest that was found. A structure with one of the film's atoms moved by over 1.5 Å lies 2.14 eV lower, in rev-vdW-DF2 on the structures' mesh, and such structures weren't sought for themselves.", "The deep state isn't the lowest that was found. A structure with one of the film's atoms moved by over 1.5 Å lies 1.70 eV lower, in rev-vdW-DF2 on the structures' mesh, and such structures weren't sought for themselves.", "The top before the shallow state isn't on PET-MAD's lowest route, which gave none in DFT, so it may be too high. Its highest saddle lay under one of the two states."]}, "run_times": ["rev-vdW-DF2 single points on a crystal at several volumes in VASP (3 atoms): 390 s on 16 vCPUs (AMD EPYC).", "RPBE single points on a crystal at several volumes in VASP (3 atoms): 37 s on 16 vCPUs (AMD EPYC).", "BEEF-vdW single points on a crystal at several volumes in VASP (3 atoms): 445 s on 16 vCPUs (AMD EPYC).", "r²SCAN+rVV10 single points on a crystal at several volumes in VASP (3 atoms): 148 s on 16 vCPUs (AMD EPYC).", "a search with the learned potential PET-MAD, 6 runs (48 to 49 atoms): 18 to 3,460 s each on 16 vCPUs (AMD EPYC, Intel Xeon).", "rev-vdW-DF2 relaxation of a slab in VASP, with the learned potential PET-MAD choosing the steps, 16 runs (48 to 49 atoms): 281 to 1,285 s each on 16 vCPUs (AMD EPYC, Intel Xeon).", "rev-vdW-DF2 single point on a slab in VASP, with Bader's charges by critic2, 9 runs (48 to 49 atoms): 240 to 697 s each on 16 vCPUs (AMD EPYC, Intel Xeon).", "RPBE, BEEF-vdW and r²SCAN+rVV10 single points on a slab in VASP, 6 runs (48 to 49 atoms): 1,640 to 2,936 s each on 16 vCPUs (AMD EPYC, Intel Xeon).", "rev-vdW-DF2 test for spin in VASP (48 atoms): 543 s on 16 vCPUs (Intel Xeon).", "rev-vdW-DF2 test for spin, force constants of a guest, and single point without it in VASP, 6 runs (49 atoms): 735 to 1,595 s each on 16 vCPUs (AMD EPYC, Intel Xeon).", "rev-vdW-DF2 search for a saddle in VASP, with the learned potential PET-MAD choosing the steps, 9 runs (49 atoms): 511 to 1,462 s each on 16 vCPUs (AMD EPYC, Intel Xeon).", "rev-vdW-DF2 relaxations from a saddle's two sides in VASP, with the learned potential PET-MAD choosing the steps, 5 runs (49 atoms): 1,047 to 2,129 s each on 16 vCPUs (AMD EPYC, Intel Xeon).", "rev-vdW-DF2 band between two minima in VASP, with the learned potential PET-MAD choosing the steps (49 atoms): 771 s on 32 vCPUs (AMD EPYC).", "rev-vdW-DF2 relaxation of a molecule, and its single points in four functionals, in VASP, 2 runs (2 to 3 atoms): 132 to 206 s each on 16 vCPUs (AMD EPYC)."]}